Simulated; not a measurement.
{"formula": "IrF3", "space_group": "R-3c", "property": "surface energy and band edges", "of": {"face": "(1 0 -1 1)", "termination": "half a plane of Ir, with F at 0.33 Å beneath it as cut"}, "method": {"name": "r²SCAN on a slab, with HSE06 for the band edges that are marked so", "program": "dft", "known_error": "In our tests on ten faces, ionisation energies were on average 0.4 eV off in HSE06 and 0.8 in r²SCAN, and up to 1.1 and 1.7 too low (MgO), and seven faces' affinities 0.3 and 0.4 eV off on average, and up to 0.9 and 1.2; the surface energy is untested."}, "notes": ["The band edges given are the crystal's own.", "The surface stress is rough: in our test on one face of a metal, it went from 0.8 to 1.9 N/m with the mesh and the thickness.", "The cut leaves half of one plane on each side, and a face that ends in a whole plane can have very different values.", "The cut breaks 12.7 Ir–F (2.01 Å) bonds per nm², for the two new faces together.", "The slab is bare and stoichiometric. A learned potential (PET-OMat) chose its cut and starting positions, from which r²SCAN relaxed it, with its middle held. A reconstruction may have been missed.", "The values leave out spin–orbit coupling.", "The remaining notes are on the crystal's structure and ground state.", "In our tests on compounds of Rh, Ir, Pd, Pt or Au with oxygen or a halogen, the gap in r²SCAN was typically 30 to 50% narrower than HSE06's, which may itself be too wide."], "caution": "Some of these results are doubtful; see the notes after them.", "structure": {"cell": {"a": 4.94, "c": 13.723}, "sites": [["Ir", "6b", 0, 0, 0], ["F", "18e", 0.3301, 0, 0.25]], "relaxed_in": "r²SCAN", "starting_structure": "a measured one from the Crystallography Open Database", "slab": {"atoms": 80, "thickness_A": 20.4, "surface_cell": {"a": 4.94, "b": 9.58, "gamma": 90.0}}}, "values": {"surface_energy_J_per_m2": 1.27, "ionisation_energy_eV": 7.22, "electron_affinity_eV": 5.55, "ionisation_energy_hse06_eV": 7.94, "electron_affinity_hse06_eV": 4.71, "work_function_eV": 7.13, "gap_at_face_eV": 0.0, "tensile_surface_stress_averaged_over_directions_N_per_m": 0.4, "outer_atoms_move_out_from_slab_middle_A": {"Ir": -0.42}}, "ground_state": {"method": "r²SCAN", "program": "dft", "energy_above_hull_meV_per_atom": 0, "magnetic_order": "none"}, "notes_on_the_results": {"notes": ["Relaxing moves F atoms by up to 1.8 Å, so the values are of a face that has rearranged, and may no longer end as it was cut.", "The face has states of its own at the Fermi level. Moments or a larger reconstruction could open a gap and lower the energy.", "HSE06 was run on a mesh that is coarse for a slab with no gap, so its band edges are less sure."]}, "run_times": {"this_property": ["The learned potential PET-OMat, first guess at the structure, which DFT may not use (8 atoms): 8 s on 4 vCPUs (AMD EPYC).", "The learned potential PET-OMat, screening and relaxations of candidate slabs, 3 runs (at most 128 atoms): from 59 s (1 face) to 8.8 min (13 faces) on 16 vCPUs, summing to 11 min.", "r²SCAN relaxation in a fixed cell, 8 runs (cell with vacuum): from 38 s (48 atoms, 8 k-points, 8 steps) to 2.5 min (80 atoms, 40 k-points, 5 steps) on 16 vCPUs (AMD EPYC), summing to 11 min.", "r²SCAN single point, 11 runs: from 18 s (48 atoms, 15 k-points, cell with vacuum) to 4.0 min (80 atoms, 77 k-points, cell with vacuum) on 16 vCPUs, summing to 13 min.", "r²SCAN single point (8 atoms, 432 k-points): 12 s on 4 vCPUs (AMD EPYC).", "r²SCAN single point with band energies, 3 runs (cell with vacuum): from 99 s (96 atoms, 18 k-points, bands at 18 k-points) to 3.4 min (80 atoms, 66 k-points, bands at 22 k-points) on 16 vCPUs (AMD EPYC), summing to 7.9 min.", "r²SCAN single point with band energies, 2 runs (8 atoms, bands at 1 k-point): 5 s (108 k-points) and 7 s (100 k-points) on 4 vCPUs (AMD EPYC).", "HSE06 single point with band energies (8 atoms, 100 k-points, bands at 1 k-point): 10 s on 16 vCPUs (AMD EPYC).", "HSE06 single point, 3 runs (cell with vacuum): from 53 min (48 atoms, 15 k-points) to 3.4 h (64 atoms, 8 k-points) on 16 vCPUs (AMD EPYC), summing to 6.2 h.", "Together these used 111 vCPU-hours.", "These runs were for 3 cuts of its faces together."]}}